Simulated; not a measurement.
{"formula": "TaI2Cl2", "space_group": "Immm", "property": "point defect", "of": {"defect": "Br on Cl's site"}, "method": {"name": "r²SCAN+rVV10 supercell at one k-point, searched from several starting structures in PBEsol, corrected for its size, and set against HSE06's band edges", "program": "VASP 6.6.1, with our DFT code for the band edges and the permittivity, and pydefect 0.10.1 for the correction"}, "notes": ["Charges from +2 to −2 were calculated, in a supercell of 50 atoms whose images lie 11.1 Å apart. There, at one mean-value k-point, away from Γ, VASP relaxed 15 defect structures with PBEsol, and then, with r²SCAN+rVV10, the best at each charge that the defect held. A relaxation stops, often at its first step in the second functional, once it is predicted to gain under 4 meV more in the first or 8 meV in the second, and that gain is counted. One that runs out of steps may have up to 50 meV left. The size correction (after Kumagai and Oba) uses a static permittivity of 5.5 to 11.0 by axis.", "An electron that might trap itself beside it wasn't sought. Only the nearest neighbours are listed, so longer bonds may be left out.", "The remaining notes are on the crystal's structure and ground state.", "The gap of a halide in r²SCAN+rVV10 is typically 25 to 35% too narrow, by our tests."], "caution": "Some of these results are doubtful; see the notes after them.", "structure": {"cell": {"a": 7.503, "b": 8.182, "c": 9.816}, "sites": [["Ta", "4e", 0.208, 0, 0], ["I", "4i", 0, 0, 0.231], ["I", "4j", 0.5, 0, 0.1936], ["Cl", "8n", 0.23, 0.2826, 0]], "relaxed_in": "r²SCAN+rVV10", "starting_structure": "a calculated one from the Materials Project"}, "values": {"host_band_gap_eV": 2.0, "stable_charges": [0], "further_charges_may_be_stable": true, "transition_levels": [], "formation_energy_with_fermi_level_at_valence_band_top_eV": {"0": 0.01}, "formation_energy_with_fermi_level_in_mid_gap_eV": 0.01, "growth_for_these_energies": {"chemical_potentials_from_elements_at_0_K_eV": {"Br": -1.11, "Cl": -1.87}, "in_equilibrium_with": ["solid TaI₂Br₂ (structure by analogy)", "solid Ta₃ICl₆ (structure by analogy)"]}}, "ground_state": {"method": "r²SCAN+rVV10", "program": "our DFT code", "energy_above_hull_meV_per_atom": 0, "magnetic_order": "none"}, "notes_on_the_results": {"notes": ["Aligned by the mean electrostatic potential, HSE06's valence-band top lies 0.38 eV below r²SCAN+rVV10's, and its conduction-band bottom 0.27 eV above r²SCAN+rVV10's, whose gap is 1.35 eV with the supercell's settings. These values leave out spin–orbit coupling, which narrows the ground state's gap by 0.06 eV. Unless it is said below, a deep level stays put while those edges move, so its depth changes by that edge's shift.", "At a charge of 0, it has 1 Ta at 2.47 Å, where Cl had 1 Ta at 2.32 Å. At a charge of +1, with one unpaired electron and 85% of the atoms' spin on two Ta, it has 1 Ta at 2.46 Å, where Cl had 1 Ta at 2.32 Å. At a charge of +2, it has 1 Ta at 2.46 Å, where Cl had 1 Ta at 2.32 Å.", "By these energies the crystal can't form from Cl₂ and I₂ at 1000 K and 1 bar (−1.20 eV for Cl and −1.06 eV for I), so the growth that needs the least of those gases is taken, whether or not it is the best.", "The following capture's numbers are only for information, and aren't settled, since the energy of one of its two charges isn't. At a charge of +1 the defect can capture an electron from the conduction-band bottom, which frees 1.63 eV. The atoms then move, by 5.1 amu^½ Å in mass-weighted distance, and give 0.48 eV to phonons, so the emission peaks at 1.15 eV. Of that relaxation, 0.08 eV is the correction for the cell's size, mostly for the ions' polarisation beyond it. The motion and its forces are only those within the cell. By the forces that set off that motion, the phonons' mean energy is 15 meV, and so the Huang–Rhys factor is 32. That makes the band 0.20 eV wide at half its height in the cold, and 0.38 eV at 300 K. The two states' parabolas cross 0.68 eV up, which is the classical barrier to capture without light. Any error in HSE06's gap passes into these energies.", "At a charge of +1, but for the move of the valence-band top to HSE06's, holes are bound hardly more deeply than in the perfect crystal, if at all, and may lie on the host. So that charge isn't counted. Whether a charge more positive than 0 is stable isn't known, since that turns on an energy that this method can't give.", "These numbers aren't settled, and are only for information. With the Fermi level at the valence-band top, the formation energy came out at −0.67 eV at a charge of +2 and −0.35 eV at +1. Counted from the valence-band top, the runs put the level (+2/+1) at 0.32 eV and the level (+1/0) at 0.37 eV."], "on_the_method": {"known_error": "This sort of defect wasn't checked systematically, but donors' levels deeper than 0.1 eV were 0.4 eV from measured ones on average, and anion vacancies' 0.6 eV; formation energies were 0.5 eV off for Schottky and Frenkel pairs, nearly all in halides, and a like calculation of neutral oxygen vacancies was 0.8 eV off."}}, "run_times": {"this_property": ["Our DFT code, r²SCAN single point, 2 runs (10 atoms): 8 s (3×3×3 k-mesh) and 13 s (5×5×5 k-mesh) on 4 vCPUs (AMD EPYC).", "Our DFT code, r²SCAN single point with band energies, 2 runs (10 atoms, 3×3×3 k-mesh): 11 s (bands at 24 k-points) and 18 s (bands at 55 k-points) on 4 vCPUs (AMD EPYC).", "Our DFT code, HSE06 single point with band energies (10 atoms, 4×4×4 k-mesh, bands at 2 k-points): 2.2 min on 16 vCPUs (Intel Xeon).", "Our DFT code, r²SCAN single point with band energies (10 atoms, 4×4×4 k-mesh, bands at 4 k-points): 17 s on 4 vCPUs (Intel Xeon).", "Our DFT code, r²SCAN DFPT Γ-point phonons, permittivity and Born charges with their ground state (10 atoms, 96 k-points, further k-points of its own for the field's response): 70 s on 16 vCPUs (Intel Xeon).", "pydefect, finite-size charge corrections, 15 runs: 2 to 3 s each on 4 vCPUs (AMD EPYC), summing to 36 s.", "Its runs, timed or not, include those on the perfect crystal, and any on an element, but not those behind its hull of competing phases."]}}